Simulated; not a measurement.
{"molecule": "MnCp(CO)(NCMe)", "what": "How (acetonitrile)(carbonyl)(cyclopentadienyl)manganese ionises, takes up an electron and breaks into ions, in the gas", "formula": "C8H8MnNO", "ligands": {"Cp": "cyclopentadienyl", "CO": "carbonyl", "NCMe": "acetonitrile"}, "about": "Each species is calculated as one molecule in vacuum, in its lowest form found. Molecules are chosen to fill series, and some have never been made.", "note": "MnCp(CO)(NCMe) has 1 further Mn–C contact at a bonding distance (2.03 Å).", "series": ["The ions of MCp(CO)(NCMe), in the gas", "The ions of MnCp(CO)L (L neutral), in the gas", "Ions by the loss of Cp from MCp(CO)(NCMe), in the gas", "Ions by the loss of Cp from MnCp(CO)L (L neutral), in the gas", "Ions by the loss of CO from MCp(CO)(NCMe), in the gas", "Ions by the loss of CO from MnCp(CO)L (L neutral), in the gas", "Ions by the loss of NCMe from MCp(CO)(NCMe), in the gas", "Ions by the loss of L from MnCp(CO)L (L neutral), in the gas"], "method": {"program": "PySCF 2.15.1, with density fitting. Our own code converges most of its orbitals, by direct minimisation, moves the atoms, and does some of its sums in a faster order.", "structures": "Relaxed in ωB97X-D3(BJ) and def2-TZVP (def2-SVP on C and H past 12 atoms), with core potentials beyond Kr, and with diffuse s and p functions for an anion. Differences of its forces gave the harmonic vibrations. Hirshfeld's charges and spins rest on spherical, spin-restricted Hartree–Fock atoms in their ground configurations, with fractional fillings.", "search": "A neutral's shapes, conformers and spins were searched with the learned potential OrbMol-v2, and then with DFT. Each ion was relaxed in its likely spins, first in def2-SVP, from the neutral's structure, from forms that the potential proposed and, with up to 8 atoms, from stretched and bent ones. It's the lowest form that any start reached, even if its bonds changed. Other isomers weren't searched for, and may lie lower. Anions were also given a start with an acetonitrile bound side-on. For MnCp(CO)(NCMe) and Mn(CO)(NCMe) the neutral was also given a start with its acetonitrile side-on, and the ions started from an earlier search's forms too. For MnCp(CO)(NCMe), a low form with other bonds that the search had passed over was then tried in ωB97M-V. DFT then also relaxed MnCp(CO)(NCMe)⁻, Mn(CO)(NCMe)⁻ and MnCp(NCMe)⁻ from the potential's forms with an acetonitrile split into CH3 and CN on the metal. DFT then also relaxed MnCp(CO)(NCMe)⁻ from the potential's forms with CN on the metal, and the acetonitrile's CH3 on a CO. No neutral had such a start, so an affinity to one of those forms includes the energy of its change of bonds. Whatever its spin, such a further form is given only if, with the shared terms, it's over 0.05 eV below the first in ωB97M-V, and below it in another functional too.", "energies": "Differences of single points on those structures, with all electrons and scalar relativity (X2C), in x2c-TZVPPall with diffuse s, p and d functions (on H, x2c-TZVPall with a diffuse s). Each electronic state is the lowest found in ωB97X-D3(BJ), and the other methods start from it. Open shells are unrestricted, and so is a singlet where that was found to lower it. The main method is ωB97M-V, whose VV10 term is added after convergence, and B2GP-PLYP is a double hybrid. Each species has the spin that is lowest in ωB97M-V, unless all three other functionals put another lower. PBE0, and r²SCAN more so, tend to spread a hole or an extra electron too widely, which makes such ions too stable. An anion counts only if it holds its electron, in ωB97M-V and at its own structure, since the energy of one that doesn't depends on the basis.", "shared_terms": "Every method's value includes the same spin–orbit shift, from two-component X2C with Boettger's screening, in a split-valence basis, with 30% exact and 70% non-collinear Slater exchange, whose spin part is scaled where a transition metal's spin would otherwise change. In tests that scaling itself lowered a state by up to 0.14 eV (2% of an ionisation energy), and which states had it isn't recorded. The shift can also miss much of a degenerate level's lowering, which matters most in small radicals of heavy metals. Adiabatic values and thresholds are for 0 K, with the same unscaled zero-point energies. Vertical ones have none. An affinity is positive where the anion lies below the neutral.", "neutrals_whose_search_was_refined_in_PBE0-D3(BJ)_in_dft": ["MnCp(CO)(NCMe)", "Cp", "CO", "MeCN"]}, "checks_against_measurements": ["On 24 measured vertical ionisation energies of transition metals' compounds (d⁰ and d¹⁰ halides and oxides, metallocenes and two carbonyls), ωB97M-V is off by a mean of 0.22 eV (2.3%), which passes the limit of 5% that was set beforehand, as do its trends. It had no case like this one, so this counts as unchecked.", "On 23 measured adiabatic ionisation energies of transition metals' compounds (small oxides, carbonyls, Cp compounds and three monofluorides), ωB97M-V is off by a mean of 0.22 eV (2.9%), which passes the limit of 5% that was set beforehand, as do its trends. It had no case like this one, so this counts as unchecked.", "On 36 measured adiabatic electron affinities of transition metals' compounds (mostly oxides and carbonyls, with only two halides), ωB97M-V is off by a mean of 0.20 eV (9.8%), which passes the limit of 12% that was set beforehand, as do its trends. It had no case like this one, so this counts as unchecked.", "On 14 measured vertical detachment energies (two thirds of them of metal halides' closed-shell anions), ωB97M-V is off by a mean of 0.13 eV (2.7%), but that is too few to judge. It gave no value for 1 more. Its mean signed error is -2.0%, and its largest is 0.22 eV. Its differences between related molecules are 17% off, and 5 of the 5 that are clearly not zero have the right sign. The other methods' mean errors are PBE0-D3(BJ) 11.1% on 14, r²SCAN-D4 15.0% on 14, B2GP-PLYP-D3(BJ) 5.4% on 14, CCSD(T) 1.2% on 14.", "On 16 measured thresholds of dissociative ionisation (of halomethanes, three hydrides and three carbonyls), ωB97M-V is off by a mean of 0.25 eV (2.1%), which passes the limit of 3% that was set beforehand, as do its trends. It had no case like this one, so this counts as unchecked.", "Vertical affinities and the other thresholds have no check of their own."], "check_of_the_search": "120 of these molecules, of up to 25 atoms, were drawn at random and calculated again from other starts, with twice the search. Of 63 main-group ones, 59 kept their ionisation energies and adiabatic affinity within 0.05 eV (about 0.5% of an ionisation energy), and in 1 a value changed by over 0.2 eV or only one search found the ion. Of 57 with a transition metal, 54 kept their ionisation energies and adiabatic affinity within 0.05 eV (about 0.5% of an ionisation energy), and in none a value changed by over 0.2 eV or only one search found the ion.", "check_in_a_second_code": "Psi4 1.11 repeated ωB97M-V's single points for 56 small molecules drawn at random, from its own first guess and with no search for the electronic state. Of 99 adiabatic ionisation energies and affinities, 88 agree within 0.02 eV (about 0.2% of an ionisation energy, or 1% of an affinity), and 9 differ by over 0.1 eV. In 8 of those Psi4's total energies are the higher, as they would be if it stopped in a higher state. The median difference is 0.3 meV. ", "doubts": ["Some of these results are doubtful; see the notes after them."], "ionisation": {"vertical_ionisation_energy": {"eV": {"ωB97M-V": 6.78, "PBE0-D3(BJ)": 6.8, "r²SCAN-D4": 6.97, "B2GP-PLYP-D3(BJ)": 6.72}, "agreement": "They agree on its sign, and span 0.25 eV (4% of ωB97M-V's).", "of_which_eV": {"spin–orbit": 0.0}}, "adiabatic_ionisation_energy": {"the_ion_is": "rearranged", "eV": {"ωB97M-V": 5.15, "PBE0-D3(BJ)": 5.43, "r²SCAN-D4": 6.26, "B2GP-PLYP-D3(BJ)": 5.11}, "agreement": "They agree on its sign, and span 1.15 eV (22% of ωB97M-V's).", "of_which_eV": {"zero-point": -0.09, "spin–orbit": 0.0}}, "the_ion's_relaxation_from_the_neutral's_structure_in_ωB97M-V_eV": -1.54, "the_orbital_that_is_emptied_in_ωB97M-V": {"percent_on": {"Mn 3d": 67, "C 2p": 19, "O 2p": 12}, "rms_radius_Å": 1.4, "without_that_electron_it_is_a": "quartet"}, "notes": ["MnCp(CO)(NCMe)⁺ has 1 stretched or broken Mn–C bond (3.24 Å).", "A spectrum is unlikely to show the adiabatic value, since that form is so unlike the neutral, and a barrier may lie between them.", "In the search's def2-SVP, the lowest form with the neutral's bonds is a doublet 1.8 eV higher, which may not be a minimum."]}, "attachment": {"vertical_electron_affinity": {"eV": {"ωB97M-V": 0.16, "PBE0-D3(BJ)": 0.15, "r²SCAN-D4": 0.4, "B2GP-PLYP-D3(BJ)": -0.1}, "agreement": "They disagree on its sign, and span 0.50 eV (312% of ωB97M-V's).", "of_which_eV": {"spin–orbit": 0.0}}, "adiabatic_electron_affinity": {"the_ion_is": "rearranged", "eV": {"ωB97M-V": 1.98, "PBE0-D3(BJ)": 1.72, "r²SCAN-D4": 0.94, "B2GP-PLYP-D3(BJ)": 1.93}, "agreement": "They agree on its sign, and span 1.04 eV (53% of ωB97M-V's).", "of_which_eV": {"zero-point": 0.18, "spin–orbit": 0.0}}, "anion's_vertical_detachment_energy": {"the_ion_is": "rearranged", "eV": {"ωB97M-V": 2.92, "PBE0-D3(BJ)": 2.58, "r²SCAN-D4": 2.25, "B2GP-PLYP-D3(BJ)": 2.79}, "agreement": "They agree on its sign, and span 0.67 eV (23% of ωB97M-V's).", "of_which_eV": {"spin–orbit": 0.0}}, "the_ion's_relaxation_from_the_neutral's_structure_in_ωB97M-V_eV": -1.64, "the_extra_electron's_orbital_in_the_relaxed_anion_in_ωB97M-V": {"percent_on": {"C 2p": 43, "O 2p": 17, "Mn 3d": 14, "C 2s": 14, "beyond the free atoms' filled and partly filled shells": 6}, "rms_radius_Å": 2.3, "without_that_electron_it_is_a": "quintet"}, "notes": ["MnCp(CO)(NCMe)⁻ has 1 stretched or broken Mn–N bond (3.32 Å), 1 stretched or broken C–C bond (3.89 Å) and 1 new C–C contact at a bonding distance (1.53 Å).", "A spectrum is unlikely to show the adiabatic value, since that form is so unlike the neutral, and a barrier may lie between them.", "In ωB97M-V a quartet form of MnCp(CO)(NCMe)⁻ with no acetonitrile split lies 1.10 eV higher at 0 K, and gives an affinity of 0.88 eV."]}, "breaking": {"a_threshold_is": "The least energy that an electron has to bring, for two parts at rest in their lowest forms. An ion can appear later than that, since no barrier or rate of breaking is calculated, and attachment happens only at the molecule's resonances, which aren't calculated either. A negative threshold means that the step gives out energy. To break a bond into neutrals or an ion pair, an electron usually has to excite the molecule first, which can take several eV more than the energy given. Only the breaks that are listed were calculated, and another, such as one within a ligand or the loss of H2 or HX, may need less.", "breaks": [{"parts": [{"species": "Mn(CO)(NCMe)", "name": "(acetonitrile)(carbonyl)manganese", "spins": {"Mn(CO)(NCMe)": "quartet", "Mn(CO)(NCMe)⁺": "quintet", "Mn(CO)(NCMe)⁻": "quintet"}, "in_ωB97M-V_eV": {"adiabatic ionisation energy, to Mn(CO)(NCMe)⁺ (rearranged)": 5.32, "adiabatic electron affinity, to Mn(CO)(NCMe)⁻ (rearranged)": 2.5}, "notes": ["Mn(CO)(NCMe) has 1 further Mn–C contact at a bonding distance (2.04 Å).", "Mn(CO)(NCMe)⁺ has 1 stretched or broken Mn–C bond (3.17 Å).", "Mn(CO)(NCMe)⁻ has 1 stretched or broken Mn–N bond (3.30 Å), 1 stretched or broken C–C bond (3.70 Å) and 1 new Mn–C contact at a bonding distance (2.12 Å).", "In ωB97M-V a quintet form of Mn(CO)(NCMe)⁻ with no acetonitrile split lies 1.76 eV higher at 0 K, and gives an affinity of 0.75 eV."]}, {"species": "Cp", "name": "cyclopentadienyl radical", "spins": {"Cp": "doublet", "Cp⁺": "triplet", "Cp⁻": "singlet"}, "in_ωB97M-V_eV": {"adiabatic ionisation energy": 8.32, "adiabatic electron affinity": 1.78}}], "thresholds": [{"bond dissociation energy at 0 K": "MnCp(CO)(NCMe) → Mn(CO)(NCMe) + Cp", "eV": {"ωB97M-V": 3.1, "PBE0-D3(BJ)": 2.98, "r²SCAN-D4": 3.29, "B2GP-PLYP-D3(BJ)": 3.51}, "agreement": "They agree on its sign, and span 0.53 eV (17% of ωB97M-V's).", "of_which_eV": {"zero-point": -0.24, "spin–orbit": 0.0}}, {"dissociative ionisation": "e⁻ + MnCp(CO)(NCMe) → Mn(CO)(NCMe)⁺ (rearranged) + Cp + 2 e⁻", "eV": {"ωB97M-V": 8.42, "PBE0-D3(BJ)": 8.49, "r²SCAN-D4": 9.12, "B2GP-PLYP-D3(BJ)": 8.69}, "agreement": "They agree on its sign, and span 0.70 eV (8% of ωB97M-V's).", "of_which_eV": {"zero-point": -0.22, "spin–orbit": 0.0}, "dissociation_energy_of_MnCp(CO)(NCMe)⁺_into_these_in_ωB97M-V_eV": 3.27}, {"dissociative ionisation": "e⁻ + MnCp(CO)(NCMe) → Mn(CO)(NCMe) + Cp⁺ + 2 e⁻", "eV": {"ωB97M-V": 11.42, "PBE0-D3(BJ)": 11.23, "r²SCAN-D4": 11.49, "B2GP-PLYP-D3(BJ)": 11.7}, "agreement": "They agree on its sign, and span 0.47 eV (4% of ωB97M-V's).", "of_which_eV": {"zero-point": -0.16, "spin–orbit": 0.0}, "dissociation_energy_of_MnCp(CO)(NCMe)⁺_into_these_in_ωB97M-V_eV": 6.27}, {"dissociative attachment": "e⁻ + MnCp(CO)(NCMe) → Mn(CO)(NCMe)⁻ (rearranged) + Cp", "eV": {"ωB97M-V": 0.6, "PBE0-D3(BJ)": 0.85, "r²SCAN-D4": 1.26, "B2GP-PLYP-D3(BJ)": 0.89}, "agreement": "They agree on its sign, and span 0.66 eV (110% of ωB97M-V's).", "of_which_eV": {"zero-point": -0.41, "spin–orbit": 0.0}, "dissociation_energy_of_MnCp(CO)(NCMe)⁻_into_these_in_ωB97M-V_eV": 2.58}, {"dissociative attachment": "e⁻ + MnCp(CO)(NCMe) → Mn(CO)(NCMe) + Cp⁻", "eV": {"ωB97M-V": 1.32, "PBE0-D3(BJ)": 1.25, "r²SCAN-D4": 1.6, "B2GP-PLYP-D3(BJ)": 1.67}, "agreement": "They agree on its sign, and span 0.42 eV (32% of ωB97M-V's).", "of_which_eV": {"zero-point": -0.24, "spin–orbit": 0.0}, "dissociation_energy_of_MnCp(CO)(NCMe)⁻_into_these_in_ωB97M-V_eV": 3.3}, {"ion pair": "e⁻ + MnCp(CO)(NCMe) → Mn(CO)(NCMe)⁺ (rearranged) + Cp⁻ + e⁻", "eV": {"ωB97M-V": 6.64, "PBE0-D3(BJ)": 6.76, "r²SCAN-D4": 7.43, "B2GP-PLYP-D3(BJ)": 6.85}, "agreement": "They agree on its sign, and span 0.79 eV (12% of ωB97M-V's).", "of_which_eV": {"zero-point": -0.22, "spin–orbit": 0.0}}]}, {"parts": [{"species": "MnCp(NCMe)", "name": "(acetonitrile)(cyclopentadienyl)manganese", "spins": {"MnCp(NCMe)": "quintet", "MnCp(NCMe)⁺": "sextet", "MnCp(NCMe)⁻": "sextet"}, "in_ωB97M-V_eV": {"adiabatic ionisation energy, to MnCp(NCMe)⁺ (rearranged)": 5.27, "adiabatic electron affinity, to MnCp(NCMe)⁻ (rearranged)": 1.98}, "notes": ["MnCp(NCMe) has 1 further Mn–C contact at a bonding distance (2.01 Å).", "MnCp(NCMe)⁺ has 1 stretched or broken Mn–C bond (3.19 Å).", "In the search's def2-SVP, the lowest form with the neutral's bonds is a doublet 2.6 eV higher, which may not be a minimum.", "MnCp(NCMe)⁻ has 1 stretched or broken Mn–N bond (3.34 Å), 1 stretched or broken C–C bond (3.75 Å) and 1 new Mn–C contact at a bonding distance (2.13 Å).", "In ωB97M-V a quartet form of MnCp(NCMe)⁻ with no acetonitrile split lies 1.89 eV higher at 0 K, and gives an affinity of 0.09 eV."]}, {"species": "CO", "name": "carbon monoxide", "spins": {"CO": "singlet", "CO⁺": "doublet"}, "in_ωB97M-V_eV": {"adiabatic ionisation energy": 14.21}, "notes": ["No form of CO⁻ was found that holds its electron and lies less than 1 eV above CO, in ωB97X-D3(BJ) and without zero-point energy."]}], "thresholds": [{"bond dissociation energy at 0 K": "MnCp(CO)(NCMe) → MnCp(NCMe) + CO", "eV": {"ωB97M-V": 0.2, "PBE0-D3(BJ)": 0.41, "r²SCAN-D4": 1.02, "B2GP-PLYP-D3(BJ)": 0.43}, "agreement": "They agree on its sign, and span 0.82 eV (410% of ωB97M-V's).", "of_which_eV": {"zero-point": -0.16, "spin–orbit": 0.0}}, {"dissociative ionisation": "e⁻ + MnCp(CO)(NCMe) → MnCp(NCMe)⁺ (rearranged) + CO + 2 e⁻", "eV": {"ωB97M-V": 5.46, "PBE0-D3(BJ)": 5.75, "r²SCAN-D4": 6.59, "B2GP-PLYP-D3(BJ)": 5.45}, "agreement": "They agree on its sign, and span 1.14 eV (21% of ωB97M-V's).", "of_which_eV": {"zero-point": -0.12, "spin–orbit": 0.0}, "dissociation_energy_of_MnCp(CO)(NCMe)⁺_into_these_in_ωB97M-V_eV": 0.31}, {"dissociative ionisation": "e⁻ + MnCp(CO)(NCMe) → MnCp(NCMe) + CO⁺ + 2 e⁻", "eV": {"ωB97M-V": 14.41, "PBE0-D3(BJ)": 14.39, "r²SCAN-D4": 14.85, "B2GP-PLYP-D3(BJ)": 14.45}, "agreement": "They agree on its sign, and span 0.46 eV (3% of ωB97M-V's).", "of_which_eV": {"zero-point": -0.15, "spin–orbit": 0.0}, "dissociation_energy_of_MnCp(CO)(NCMe)⁺_into_these_in_ωB97M-V_eV": 9.26}, {"dissociative attachment": "e⁻ + MnCp(CO)(NCMe) → MnCp(NCMe)⁻ (rearranged) + CO", "eV": {"ωB97M-V": -1.79, "PBE0-D3(BJ)": -1.22, "r²SCAN-D4": -0.46, "B2GP-PLYP-D3(BJ)": -1.71}, "agreement": "They agree on its sign, and span 1.33 eV (74% of ωB97M-V's).", "of_which_eV": {"zero-point": -0.34, "spin–orbit": 0.0}, "dissociation_energy_of_MnCp(CO)(NCMe)⁻_into_these_in_ωB97M-V_eV": 0.19}, {"ion pair": "e⁻ + MnCp(CO)(NCMe) → MnCp(NCMe)⁻ (rearranged) + CO⁺ + e⁻", "eV": {"ωB97M-V": 12.43, "PBE0-D3(BJ)": 12.76, "r²SCAN-D4": 13.37, "B2GP-PLYP-D3(BJ)": 12.31}, "agreement": "They agree on its sign, and span 1.06 eV (9% of ωB97M-V's).", "of_which_eV": {"zero-point": -0.34, "spin–orbit": 0.0}}]}, {"parts": [{"species": "MnCp(CO)", "name": "carbonyl(cyclopentadienyl)manganese", "spins": {"MnCp(CO)": "quintet", "MnCp(CO)⁺": "sextet", "MnCp(CO)⁻": "quartet"}, "in_ωB97M-V_eV": {"adiabatic ionisation energy": 6.1, "adiabatic electron affinity": 0.5}}, {"species": "MeCN", "name": "acetonitrile", "spins": {"MeCN": "singlet", "MeCN⁺": "doublet"}, "in_ωB97M-V_eV": {"adiabatic ionisation energy": 11.86}, "notes": ["No form of MeCN⁻ was found that holds its electron and lies less than 1 eV above MeCN, in ωB97X-D3(BJ) and without zero-point energy."]}], "thresholds": [{"bond dissociation energy at 0 K": "MnCp(CO)(NCMe) → MnCp(CO) + MeCN", "eV": {"ωB97M-V": 0.58, "PBE0-D3(BJ)": 0.68, "r²SCAN-D4": 1.2, "B2GP-PLYP-D3(BJ)": 0.83}, "agreement": "They agree on its sign, and span 0.62 eV (107% of ωB97M-V's).", "of_which_eV": {"zero-point": -0.11, "spin–orbit": 0.0}}, {"dissociative ionisation": "e⁻ + MnCp(CO)(NCMe) → MnCp(CO)⁺ + MeCN + 2 e⁻", "eV": {"ωB97M-V": 6.68, "PBE0-D3(BJ)": 6.88, "r²SCAN-D4": 7.64, "B2GP-PLYP-D3(BJ)": 6.65}, "agreement": "They agree on its sign, and span 0.99 eV (15% of ωB97M-V's).", "of_which_eV": {"zero-point": -0.09, "spin–orbit": 0.0}, "dissociation_energy_of_MnCp(CO)(NCMe)⁺_into_these_in_ωB97M-V_eV": 1.53}, {"dissociative ionisation": "e⁻ + MnCp(CO)(NCMe) → MnCp(CO) + MeCN⁺ + 2 e⁻", "eV": {"ωB97M-V": 12.44, "PBE0-D3(BJ)": 12.46, "r²SCAN-D4": 12.87, "B2GP-PLYP-D3(BJ)": 12.9}, "agreement": "They agree on its sign, and span 0.46 eV (4% of ωB97M-V's).", "of_which_eV": {"zero-point": -0.25, "spin–orbit": 0.0}, "dissociation_energy_of_MnCp(CO)(NCMe)⁺_into_these_in_ωB97M-V_eV": 7.29}, {"dissociative attachment": "e⁻ + MnCp(CO)(NCMe) → MnCp(CO)⁻ + MeCN", "eV": {"ωB97M-V": 0.08, "PBE0-D3(BJ)": 0.08, "r²SCAN-D4": 0.34, "B2GP-PLYP-D3(BJ)": 0.35}, "agreement": "They agree on its sign, and span 0.27 eV (337% of ωB97M-V's).", "of_which_eV": {"zero-point": -0.16, "spin–orbit": 0.0}, "dissociation_energy_of_MnCp(CO)(NCMe)⁻_into_these_in_ωB97M-V_eV": 2.06}, {"ion pair": "e⁻ + MnCp(CO)(NCMe) → MnCp(CO)⁻ + MeCN⁺ + e⁻", "eV": {"ωB97M-V": 11.94, "PBE0-D3(BJ)": 11.86, "r²SCAN-D4": 12.02, "B2GP-PLYP-D3(BJ)": 12.41}, "agreement": "They agree on its sign, and span 0.55 eV (5% of ωB97M-V's).", "of_which_eV": {"zero-point": -0.3, "spin–orbit": 0.0}}]}], "notes": ["In ωB97M-V the lowest dissociative ionisation here is e⁻ + MnCp(CO)(NCMe) → MnCp(NCMe)⁺ (rearranged) + CO + 2 e⁻, at 5.46 eV. It's the lowest in the other methods too.", "Of the thresholds given, the lowest whose ion keeps its own bonds is e⁻ + MnCp(CO)(NCMe) → MnCp(CO)⁺ + MeCN + 2 e⁻, at 6.68 eV.", "In ωB97M-V the lowest dissociative attachment here is e⁻ + MnCp(CO)(NCMe) → MnCp(NCMe)⁻ (rearranged) + CO, at -1.79 eV. It's the lowest in the other methods too.", "Of the thresholds given, the lowest whose ion keeps its own bonds is e⁻ + MnCp(CO)(NCMe) → MnCp(CO)⁻ + MeCN, at 0.08 eV."]}, "structures": [{"species": "MnCp(CO)(NCMe)", "spin": "triplet", "⟨S²⟩_in_ωB97M-V": 2.13, "spins_relaxed": ["singlet", "triplet", "quintet"], "electronic_energies_of_other_low_spins_over_this_one_eV": {"singlet": {"ωB97M-V": 0.28, "PBE0-D3(BJ)": 0.31, "r²SCAN-D4": 0.11, "B2GP-PLYP-D3(BJ)": -0.51, "note": "This is a mixture of spins (⟨S²⟩ is 0.59 in ωB97M-V), so the pure singlet's gap may differ much."}, "quintet": {"ωB97M-V": 0.35, "PBE0-D3(BJ)": 0.43, "r²SCAN-D4": 0.97, "B2GP-PLYP-D3(BJ)": 0.55}}, "in_ωB97X-D3(BJ)": {"parts": [{"part": "Mn", "count": 1, "Hirshfeld_charge_e": 0.15, "Hirshfeld_spin": 2.15}, {"part": "Cp", "count": 1, "distances_Å": {"Mn–C": [2.183, 2.183, 2.224, 2.237, 2.239]}, "Hirshfeld_charge_e": 0.01, "Hirshfeld_spin": 0.07}, {"part": "CO", "count": 1, "distances_Å": {"Mn–C": 1.787}, "Hirshfeld_charge_e": -0.12, "Hirshfeld_spin": -0.15}, {"part": "NCMe", "count": 1, "distances_Å": {"Mn–N": 2.001}, "Hirshfeld_charge_e": -0.05, "Hirshfeld_spin": -0.06}], "angles_degrees": {"C–Mn–Cp": [123], "C–Mn–N": [115], "Cp–Mn–N": [122]}, "zero_point_energy_eV": 3.841, "atoms_Å": "Mn 0.000 0.000 0.000; C -2.109 0.562 -0.499; C -1.566 -0.209 -1.565; C -0.471 0.506 -2.128; C -0.282 1.681 -1.364; C -1.305 1.715 -0.345; H -2.952 0.275 0.130; H -1.929 -1.181 -1.897; H 0.151 0.170 -2.958; H 0.472 2.449 -1.531; H -1.449 2.514 0.382; C 1.101 0.895 1.087; O 1.801 1.501 1.778; C 1.904 -1.869 1.967; C 0.885 -1.569 0.932; N 0.090 -1.994 0.141; H 1.614 -1.408 2.921; H 2.002 -2.957 2.095; H 2.873 -1.442 1.671"}}, {"species": "MnCp(CO)(NCMe)⁺", "spin": "sextet", "⟨S²⟩_in_ωB97M-V": 8.76, "spins_relaxed": ["doublet", "quartet", "sextet"], "electronic_energies_of_other_low_spins_over_this_one_eV": {"quartet": {"ωB97M-V": 0.25, "PBE0-D3(BJ)": 0.22, "r²SCAN-D4": -0.2, "B2GP-PLYP-D3(BJ)": 0.41}}, "starts_relaxed": {"by the learned potential": 68, "by DFT": 7}, "in_ωB97X-D3(BJ)": {"parts": [{"part": "Mn", "count": 1, "Hirshfeld_charge_e": 0.45, "Hirshfeld_spin": 4.53}, {"part": "Cp", "count": 1, "distances_Å": {"Mn–C": [2.304, 2.305, 2.306, 2.334, 2.336]}, "Hirshfeld_charge_e": 0.02, "Hirshfeld_spin": 0.3}, {"part": "CO", "count": 1, "distances_Å": {"Mn–C": 2.431}, "Hirshfeld_charge_e": 0.2, "Hirshfeld_spin": 0.07}, {"part": "NCMe", "count": 1, "distances_Å": {"Mn–N": 2.099}, "Hirshfeld_charge_e": 0.33, "Hirshfeld_spin": 0.1}], "angles_degrees": {"C–Mn–Cp": [116], "C–Mn–N": [95], "Cp–Mn–N": [149]}, "zero_point_energy_eV": 3.756, "atoms_Å": "Mn 0.000 0.000 0.000; C 1.458 -1.749 -0.521; C 0.567 -1.585 -1.617; C -0.757 -1.848 -1.152; C -0.678 -2.190 0.229; C 0.689 -2.110 0.625; H 2.544 -1.647 -0.555; H 0.845 -1.336 -2.642; H -1.662 -1.843 -1.761; H -1.515 -2.479 0.867; H 1.084 -2.343 1.614; C 1.597 1.570 -0.945; O 2.414 2.135 -1.465; C -2.592 3.111 2.382; C -1.753 2.192 1.624; N -1.093 1.468 1.028; H -3.618 2.718 2.420; H -2.195 3.208 3.403; H -2.592 4.095 1.890"}}, {"species": "MnCp(CO)(NCMe)⁻", "spin": "sextet", "⟨S²⟩_in_ωB97M-V": 8.76, "spins_relaxed": ["doublet", "quartet", "sextet"], "electronic_energies_of_other_low_spins_over_this_one_eV": {"doublet": {"ωB97M-V": 0.04, "PBE0-D3(BJ)": 0.15, "r²SCAN-D4": -0.9, "B2GP-PLYP-D3(BJ)": -0.34, "structure": "It came from other starts than the form that is given, and may have other bonds."}, "quartet": {"ωB97M-V": 0.38, "PBE0-D3(BJ)": 0.25, "r²SCAN-D4": -0.24, "B2GP-PLYP-D3(BJ)": 0.48}}, "starts_relaxed": {"by the learned potential": 64, "by DFT": 12}, "in_ωB97X-D3(BJ)": {"parts": [{"part": "Mn", "count": 1, "Hirshfeld_charge_e": 0.39, "Hirshfeld_spin": 4.57}, {"part": "Cp", "count": 1, "distances_Å": {"Mn–C": [2.496, 2.499, 2.5, 2.533, 2.534]}, "Hirshfeld_charge_e": -0.41, "Hirshfeld_spin": 0.22}, {"part": "CO", "count": 1, "distances_Å": {"Mn–C": 2.186}, "Hirshfeld_charge_e": -0.37, "Hirshfeld_spin": 0.08}, {"part": "NCMe", "count": 1, "distances_Å": {"Mn–N": 3.323}, "Hirshfeld_charge_e": -0.6, "Hirshfeld_spin": 0.12}], "angles_degrees": {"C–Mn–Cp": [123], "C–Mn–N": [114], "Cp–Mn–N": [122]}, "zero_point_energy_eV": 3.659, "atoms_Å": "Mn 0.000 0.000 0.000; C -1.450 -0.247 2.022; C -0.105 -0.297 2.480; C 0.488 -1.499 1.984; C -0.482 -2.176 1.204; C -1.678 -1.395 1.213; H -2.149 0.576 2.178; H 0.381 0.446 3.116; H 1.518 -1.823 2.147; H -0.327 -3.110 0.660; H -2.613 -1.645 0.706; C -0.819 1.952 -0.545; O -1.725 2.524 0.066; C -0.245 2.674 -1.771; C 1.514 -0.764 -1.340; N 2.322 -1.142 -2.084; H -0.741 3.646 -1.948; H 0.841 2.821 -1.632; H -0.350 2.025 -2.659"}}], "notes_on_the_results": {"doubts": ["The methods disagree on the spin of MnCp(CO)(NCMe): the singlet is lower in B2GP-PLYP-D3(BJ), by up to 0.51 eV. The relaxed MnCp(CO)(NCMe) is taken as the triplet in every method.", "In the reference determinant of B2GP-PLYP-D3(BJ), MnCp(CO)(NCMe) is a mixture of spins (⟨S²⟩ is 2.78, against 2.00 for a pure triplet), which makes B2GP-PLYP-D3(BJ) less sure.", "The methods disagree on the spin of MnCp(CO)(NCMe)⁺: the quartet is lower in r²SCAN-D4, by up to 0.20 eV. The relaxed MnCp(CO)(NCMe)⁺ is taken as the sextet in every method.", "The methods disagree on the spin of MnCp(CO)(NCMe)⁻: the doublet is lower in r²SCAN-D4 and B2GP-PLYP-D3(BJ), by up to 0.90 eV. The relaxed MnCp(CO)(NCMe)⁻ is taken as the sextet in every method.", "The methods disagree on the spin of MnCp(CO)(NCMe)⁻: the quartet is lower in r²SCAN-D4, by up to 0.24 eV. The relaxed MnCp(CO)(NCMe)⁻ is taken as the sextet in every method.", "The methods disagree on the form of MnCp(CO)(NCMe)⁻: another is lower in r²SCAN-D4 and B2GP-PLYP-D3(BJ), by up to 0.82 eV.", "In ωB97M-V, Mn(CO)(NCMe) is a mixture of spins (⟨S²⟩ is 4.52, against 3.75 for a pure quartet), and no energy is corrected for that.", "In the reference determinant of B2GP-PLYP-D3(BJ), Mn(CO)(NCMe)⁺ is a mixture of spins (⟨S²⟩ is 6.55, against 6.00 for a pure quintet), which makes B2GP-PLYP-D3(BJ) less sure.", "In ωB97M-V, Mn(CO)(NCMe)⁻ is a mixture of spins (⟨S²⟩ is 6.61, against 6.00 for a pure quintet), and no energy is corrected for that.", "In the reference determinant of B2GP-PLYP-D3(BJ), MnCp(NCMe) is a mixture of spins (⟨S²⟩ is 6.65, against 6.00 for a pure quintet), which makes B2GP-PLYP-D3(BJ) less sure.", "In the reference determinant of B2GP-PLYP-D3(BJ), MnCp(CO) is a mixture of spins (⟨S²⟩ is 6.73, against 6.00 for a pure quintet), which makes B2GP-PLYP-D3(BJ) less sure.", "In ωB97M-V, MnCp(CO)⁻ is a mixture of spins (⟨S²⟩ is 4.41, against 3.75 for a pure quartet), and no energy is corrected for that.", "In the reference determinant of B2GP-PLYP-D3(BJ), MnCp(CO)(NCMe)⁺ at the neutral's structure is a mixture of spins (⟨S²⟩ is 4.25, against 3.75 for a pure quartet), which makes B2GP-PLYP-D3(BJ) less sure.", "In the reference determinant of B2GP-PLYP-D3(BJ), MnCp(CO)(NCMe)⁻ at the neutral's structure is a mixture of spins (⟨S²⟩ is 1.84, against 0.75 for a pure doublet), which makes B2GP-PLYP-D3(BJ) less sure.", "In ωB97M-V, MnCp(CO)(NCMe) at the anion's structure is a mixture of spins (⟨S²⟩ is 6.49, against 6.00 for a pure quintet), and no energy is corrected for that."]}, "run_times": ["ωB97X-D3(BJ) relaxations of a neutral species, with its vibrations, and its single points in four functionals and with spin–orbit coupling, and its ions at that structure, its Hartree–Fock orbitals and its dipole in small fields, in PySCF (19 atoms): 4,579 s on 16 vCPUs (Intel Xeon).", "search over the ions' shapes, conformers and spins, with the learned potential OrbMol-v2, 6 runs (6 to 19 atoms): 21 to 222 s each on 4 vCPUs (AMD EPYC, Intel Xeon).", "ωB97X-D3(BJ) relaxations of a cation, with its vibrations, and its single points in four functionals and with spin–orbit coupling, in PySCF (19 atoms): 2,167 s on 16 vCPUs (AMD EPYC).", "ωB97X-D3(BJ) relaxations of an anion, with its vibrations, and its single points in four functionals and with spin–orbit coupling, in PySCF (19 atoms): 3,041 s on 16 vCPUs (AMD EPYC).", "ωB97X-D3(BJ) relaxations of a neutral species, with its vibrations, and its single points in four functionals and with spin–orbit coupling, and its ions at that structure, its Hartree–Fock orbitals and its dipole in small fields, in PySCF, 3 runs (13 to 19 atoms): 1,801 to 2,251 s each on 8 vCPUs (AMD EPYC).", "ωB97X-D3(BJ) relaxations of an anion, with its vibrations, and its single points in four functionals and with spin–orbit coupling, in PySCF, 7 runs (13 to 19 atoms): 864 to 4,693 s each on 8 vCPUs (AMD EPYC, Intel Xeon).", "search over shapes, conformers and spins, with the learned potential OrbMol-v2, 3 runs (9 to 17 atoms): 20 to 83 s each on 4 vCPUs (AMD EPYC).", "ωB97X-D3(BJ) relaxations of a neutral species, with its vibrations, and its single points in four functionals and with spin–orbit coupling, and its ions at that structure, its Hartree–Fock orbitals and its dipole in small fields, in PySCF, 4 runs (2 to 10 atoms): 21 to 1,914 s each on 4 vCPUs (AMD EPYC).", "ωB97X-D3(BJ) relaxations of a cation, with its vibrations, and its single points in four functionals and with spin–orbit coupling, in PySCF, 4 runs (2 to 10 atoms): 26 to 2,261 s each on 4 vCPUs (AMD EPYC).", "ωB97X-D3(BJ) relaxations of an anion, with its vibrations, and its single points in four functionals and with spin–orbit coupling, in PySCF, 4 runs (9 to 10 atoms): 441 to 2,005 s each on 4 vCPUs (AMD EPYC).", "ωB97X-D3(BJ) relaxations of a cation, with its vibrations, and its single points in four functionals and with spin–orbit coupling, in PySCF, 2 runs (13 to 17 atoms): 673 to 1,498 s each on 8 vCPUs (AMD EPYC, Intel Xeon).", "ωB97X-D3(BJ) relaxations of an anion, in PySCF, 2 runs (2 to 6 atoms): 14 to 135 s each on 4 vCPUs (AMD EPYC)."]}